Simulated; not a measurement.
{"formula": "Hf5NbRu6", "space_group": "Immm", "property": "Mössbauer parameters", "of": {"nucleus": "99Ru"}, "method": {"name": "r²SCAN", "program": "dft", "known_error": "In our tests its isomer shifts missed 11 measured ones by 0.06 mm/s on average, of a range of 1.9."}, "notes": ["The parameters are for atoms at rest. Velocities are for the γ ray of 89.4 keV. The coupling is eQVzz, for the excited level's tabulated quadrupole moment Q of +231 mb (Stone, IAEA, INDC(NDS)-0833, 2021). A site's number counts its element's sites in the structure's order.", "The isomer shift is against Ru metal, from the density at the nucleus by a straight line that is fitted to the measured shifts of 11 sites. Four of those are complex ions, which we calculated in salts of our own choice. We haven't compared this nucleus's calculated couplings with measured ones.", "Spin–orbit coupling is left out, which can move the gradients at and beside Hf. In our tests it moved some heavy elements' by next to nothing, and Bi's in Bi₂Se₃ by over half.", "Where the asymmetry is near 1, the signs and Vzz's axis say little."], "values": {"sites": {"Ru1": {"isomer_shift_mm_per_s": -0.07, "quadrupole_coupling_mm_per_s": -0.06, "Vzz_1e21_V_per_m2": -0.78, "asymmetry": 0.88, "Vzz_axis": "along a"}, "Ru2": {"isomer_shift_mm_per_s": -0.08, "quadrupole_coupling_mm_per_s": -0.04, "Vzz_1e21_V_per_m2": -0.47, "asymmetry": 0.19, "Vzz_axis": "at 18° to its shortest bond (to Nb)"}}, "mean_isomer_shift_mm_per_s": -0.08}, "structure": {"cell": {"a": 4.549, "b": 6.436, "c": 13.639}, "sites": [["Hf", "2a", 0, 0, 0], ["Hf", "4i", 0, 0, 0.3343], ["Hf", "4j", 0.5, 0, 0.167], ["Nb", "2d", 0.5, 0, 0.5], ["Ru", "4h", 0, 0.2475, 0.5], ["Ru", "8l", 0, 0.2514, 0.1653]], "relaxed_in": "r²SCAN", "starting_structure": "a guess, made by putting other elements into another crystal's structure, and relaxing or resizing it with learned potentials"}, "ground_state": {"method": "r²SCAN", "program": "dft", "energy_above_hull_meV_per_atom": 18, "magnetic_order": "none"}, "notes_on_the_results": {"notes": ["By Löwdin's projections, Ru1's d orbitals hold 7.39 electrons, and dxy + dx²−y² − (dxz + dyz)/2 − dz² is +0.04, with z along the axis of Vzz; Ru2's d orbitals hold 7.40 electrons, and dxy + dx²−y² − (dxz + dyz)/2 − dz² is +0.03, with z along the axis of Vzz. These counts move charge from anions to cations, so they compare only between sites with like neighbours, and to about 0.03 electron. A positive imbalance makes Vzz more positive, but uneven p orbitals, which aren't counted, often outweigh it."]}, "run_times": {"this_property": ["r²SCAN single point with electric field gradients, 2 runs (12 atoms): 15 s (480 k-points) and 19 s (960 k-points) on 16 vCPUs (AMD EPYC).", "r²SCAN single point (12 atoms, 480 k-points): 20 s on 16 vCPUs (AMD EPYC).", "Together these used 14 vCPU-minutes."]}}